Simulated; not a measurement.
{"formula": "Sb5Se8", "space_group": "F-43m", "property": "electron–phonon coupling and superconductivity", "method": {"name": "An attempt at harmonic phonons and their coupling to the electrons by linear response in r²SCAN, without spin–orbit coupling", "program": "dft", "known_error": "In our tests, several metals that have been made had an imaginary phonon in PBEsol, and of the 48 that didn't, three had one in r²SCAN."}, "notes": ["The second relaxation and the linear response have no dispersion forces."], "values": {"electron_phonon_coupling_lambda": null, "superconducting_temperature_K": null}, "structure": {"cell": {"a": 11.732}, "sites": [["Sb", "4a", 0, 0, 0], ["Sb", "16e", 0.3839, 0.3839, 0.3839], ["Se", "16e", 0.1276, 0.1276, 0.1276], ["Se", "16e", 0.619, 0.619, 0.619]], "relaxed_in": "r²SCAN+rVV10", "starting_structure": "a calculated one from the Alexandria database"}, "ground_state": {"method": "r²SCAN+rVV10", "program": "dft", "energy_above_hull_meV_per_atom": 93, "magnetic_order": "none"}, "notes_on_the_results": {"notes": ["No value is given. In r²SCAN it has an imaginary harmonic phonon, of 8.0i meV at q = (1, 0, 0) in the reciprocal axes of the cell that is given. The crystal may distort, or be held by its atoms' own motion, or the functional may be wrong. In that phonon, Se has 91% of the atoms' mean square displacement. Of the mean square motion between Se and its nearest neighbours (Sb), 88% is along the bonds and the rest across them. For the linear response, the crystal was first relaxed again in r²SCAN, where its volume is 2.6% larger."]}, "run_times": {"this_property": ["r²SCAN single point (13 atoms, 3×3×3 k-mesh): 7 s on 4 vCPUs (Intel Xeon).", "r²SCAN relaxation, 2 runs (13 atoms): 14 s (6×6×6 k-mesh, 2 steps) and 22 s (5×5×5 k-mesh, 6 steps) on 16 vCPUs (Intel Xeon).", "r²SCAN DFPT electron–phonon coupling with its ground state, Boltzmann resistivity and Eliashberg equations, stopped early after an imaginary phonon (13 atoms, 108 k-points, 4-point q-mesh): 1.7 min on 60 vCPUs (Intel Xeon).", "Together these used 1.9 vCPU-hours."]}}